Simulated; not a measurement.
{"material": "amorphous SiO₂/largely crystalline HfO₂ with an oxide layer of 75% Sn and 25% Ca", "family": "dipole layers between amorphous silica and largely crystalline hafnia", "design": {"dopant": "Ca", "codopant": "Sn", "share": 75}, "added_cations_1e14_per_cm2": {"Ca": 1.81, "Sn": 5.44}, "method": "Learned potentials made this structure. NEP89 quenched the two films, and PET-MAD relaxed them, and then, with every mass set to 25 u, melted the middle of the stack at 5000 K, held it at 3200 K for 4.5 ps, cooled it to 1400 K in 9 ps and then to 100 K, and relaxed it. r²SCAN at 500 eV (PAW, Γ point, dipole correction) then relaxed it for up to 12 steps, towards 0.12 eV/Å. Atoms tagged 0 stayed where the potentials put them, and those tagged 2 moved as one body. The undoped stacks' and crystalline oxides' values were calculated beforehand in the DFT code, with the same PAW files. A threshold shift is the vacuum step of a blank, which is the same stack with a layer of HfO₂, less this stack's.", "check_against_measurements": "This method missed its check: for six elements, differences between mean shifts were 0.32 V off, where 0.25 was allowed and predicting no change gives 0.44. That supports a large change's direction, and not its size. The other quantities are unchecked. No measured shift was compared for Ca. No measured shift was compared for Sn.", "limits": "There is no silicon channel, gate metal or fixed charge, and the layer was put at the interface by hand. The potentials have no explicit long-range electrostatics. PET-MAD's energies favour large dipoles more than r²SCAN's do, so it probably exaggerates differences between layers. The slab's free faces can set its gap. The melt's height is fixed by an assumed volume for each oxide, which the added thickness mostly repeats.", "note": "This is one small glass. Its step scatters from glass to glass by 0.6 to 1.2 V, depending on the layer, so only the mean of many is a prediction. A state's shares are as the DFT code divides it among the atoms, and another division would give other shares.", "zero_of_the_shifts": "The blank only adds HfO₂ to HfO₂, which should shift nothing, yet its vacuum step lies 0.26 ± 0.05 V from that of the stack with no layer, for an unknown cause. So the zero of these shifts is unsure by about that much, and those from the blank were mostly more negative than the measured ones. This layer's mean shift is negative from the blank and positive from the stack with no layer, so the calculation doesn't show which way it moves a threshold.", "threshold_shift_of_all_cells_V": {"mean": -0.205, "standard_error": 0.081, "cells": 120, "mean_from_the_stack_with_no_layer": 0.043}, "left_out_of_the_mean_because": "the gap was under 0.2 eV", "r2SCAN": {"vacuum_step_hafnia_less_silica_eV": -1.802, "slab_gap_eV": 0.04, "highest_filled_state_shares": {"Si": 0.02, "O": 0.93, "Hf": 0.01, "Sn": 0.04, "Ca": 0.0}, "lowest_empty_state_shares": {"Si": 0.0, "O": 0.94, "Hf": 0.03, "Sn": 0.02, "Ca": 0.0}, "threshold_shift_V": 0.176, "largest_force_left_eV_per_angstrom": 0.083, "dopants": {"Ca": {"effective_coordination_number": 5.85, "oxygen_bond_angstrom": 2.41, "share_of_its_oxygens_on_Si": 0.42, "share_of_its_oxygens_on_Hf": 0.58}, "Sn": {"effective_coordination_number": 4.23, "oxygen_bond_angstrom": 2.023, "share_of_its_oxygens_on_Si": 0.57, "share_of_its_oxygens_on_Hf": 0.29}}, "Si_O_Si_bridges": 41, "oxygens_on_one_Si": 14, "O_O_bonds": 0}, "structure_from_the_learned_potentials": {"cell_angstrom": [10.5, 10.5, 29.0], "elements": "Si Si O O Si O O Si O Si Si Si O O O O Si Si O O O O Si O O O O O Si O Si O O O O O Si O Si O Si O O O O O O O O O Si O Si Si Si Si O Si O O O O O Si Si O O O O O O Si O O O O O O Hf O O O O O Hf O O Hf O Hf O O Hf O O O Hf Hf O Hf Hf O O Hf O O O O Hf Hf O Hf Hf Hf O O O O Hf O O O O O O O Hf O Hf Hf O O Hf O O O O Hf Hf Hf O Hf O O O Sn Ca O Sn Ca O O Sn O O O Sn O Sn O O Sn O O O O", "tags": "1001111011100101110100101010010110101001110001111110100011100001001110101122122121122222211111211212222112122221212111122211111121222121212111221111111111111111111111", "positions_angstrom": [[3.897, 6.192, 13.405], [10.06, 7.42, 6.207], [2.42, 7.739, 7.345], [3.677, 7.896, 9.628], [5.928, 1.598, 12.221], [0.551, 3.339, 9.403], [6.595, 5.044, 10.315], [6.4, 3.985, 6.753], [5.161, 9.857, 9.801], [3.054, 0.427, 11.835], [7.524, 1.156, 14.965], [7.18, 6.887, 5.901], [9.618, 8.591, 7.259], [3.574, 9.374, 11.781], [2.889, 2.609, 8.27], [0.744, 9.687, 10.046], [9.992, 2.993, 10.626], [7.881, 4.528, 9.471], [6.654, 5.325, 5.811], [10.065, 4.273, 11.664], [2.307, 5.9, 5.55], [6.117, 7.909, 5.17], [5.316, 4.448, 11.101], [0.992, 3.598, 6.744], [4.224, 4.142, 9.925], [8.722, 7.001, 5.341], [6.023, 7.736, 16.37], [6.251, 1.048, 8.317], [8.091, 9.01, 7.624], [4.736, 7.361, 14.199], [3.432, 8.661, 8.196], [2.568, 0.969, 10.366], [0.501, 8.674, 13.221], [0.709, 1.144, 8.191], [8.484, 3.113, 9.984], [4.889, 4.062, 7.323], [6.28, 7.484, 14.816], [2.571, 5.163, 8.024], [4.986, 8.916, 5.795], [0.45, 6.748, 11.396], [1.657, 0.222, 9.215], [4.344, 1.263, 12.334], [0.806, 8.001, 5.303], [0.138, 6.085, 6.968], [6.625, 2.439, 6.172], [5.855, 7.935, 11.4], [6.725, 0.934, 10.961], [9.343, 4.733, 15.95], [10.162, 1.622, 11.396], [9.04, 5.664, 9.697], [1.014, 7.162, 12.888], [2.778, 10.134, 8.188], [9.659, 5.795, 11.222], [1.266, 2.675, 8.078], [3.678, 4.028, 8.39], [6.469, 0.862, 6.693], [4.671, 5.438, 12.206], [4.589, 8.676, 10.739], [6.651, 0.895, 16.277], [7.447, 4.266, 7.953], [7.717, 10.283, 6.636], [4.834, 8.659, 7.401], [3.55, 8.438, 5.109], [6.549, 0.112, 9.587], [1.484, 5.181, 6.798], [7.299, 7.582, 7.386], [3.524, 5.242, 14.671], [7.734, 9.561, 9.126], [6.652, 1.094, 13.572], [5.354, 0.035, 5.768], [2.625, 6.955, 12.796], [2.321, 7.546, 5.731], [5.919, 4.312, 16.451], [5.211, 9.623, 18.176], [3.583, 4.366, 23.84], [6.028, 7.86, 23.888], [7.726, 2.682, 18.228], [6.348, 6.108, 22.076], [7.464, 0.86, 22.356], [2.471, 7.834, 20.254], [3.627, 6.105, 21.88], [2.491, 2.59, 18.216], [2.438, 4.344, 20.198], [8.881, 9.608, 21.879], [7.465, 4.359, 22.362], [8.835, 7.86, 23.837], [3.582, 0.861, 23.831], [2.216, 7.857, 22.358], [6.023, 0.855, 23.881], [1.218, 4.329, 18.499], [2.46, 0.893, 20.207], [4.998, 7.874, 19.978], [9.045, 9.594, 19.713], [6.986, 6.09, 14.364], [8.829, 0.862, 23.832], [7.701, 7.846, 20.203], [1.239, 7.88, 18.579], [10.129, 6.108, 23.465], [7.665, 6.081, 18.246], [2.216, 4.359, 22.362], [4.881, 9.606, 23.459], [6.346, 2.61, 22.074], [1.101, 9.608, 22.078], [6.344, 4.328, 18.493], [10.207, 4.375, 19.903], [6.027, 4.355, 23.891], [5.902, 3.203, 11.978], [8.875, 2.613, 21.88], [4.878, 6.106, 23.467], [2.213, 0.86, 22.36], [3.626, 2.616, 21.881], [9.039, 6.098, 19.701], [7.468, 7.858, 22.361], [3.867, 2.551, 19.752], [1.097, 6.107, 22.071], [10.482, 2.63, 18.082], [4.962, 4.34, 20.012], [10.218, 7.844, 19.952], [9.072, 2.608, 19.689], [8.833, 4.366, 23.837], [3.629, 9.606, 21.875], [1.096, 2.608, 22.07], [7.718, 0.86, 20.153], [8.746, 9.675, 11.763], [0.907, 0.636, 16.311], [0.001, 6.126, 18.077], [1.207, 0.855, 18.412], [7.035, 8.659, 14.023], [10.128, 9.607, 23.467], [3.875, 6.113, 19.799], [0.778, 7.856, 23.887], [0.772, 0.86, 23.889], [4.878, 2.608, 23.466], [5.009, 0.844, 19.997], [0.776, 4.356, 23.888], [7.7, 4.363, 20.228], [3.585, 7.859, 23.83], [3.904, 9.642, 19.753], [10.127, 2.609, 23.464], [6.417, 7.88, 18.432], [5.2, 2.556, 18.224], [6.43, 0.845, 18.325], [6.352, 9.607, 22.068], [8.875, 6.11, 21.879], [8.99, 0.385, 15.038], [7.498, 4.526, 15.384], [10.264, 2.586, 15.727], [1.77, 0.52, 12.8], [10.273, 9.529, 15.949], [3.746, 6.906, 16.406], [7.72, 9.564, 18.236], [8.472, 6.422, 12.126], [0.108, 6.276, 15.934], [10.398, 9.515, 18.056], [1.472, 4.442, 16.371], [8.1, 2.717, 14.864], [7.648, 8.178, 12.234], [1.445, 7.803, 16.417], [0.13, 10.226, 11.886], [5.128, 6.128, 18.206], [2.432, 9.608, 18.351], [3.288, 3.448, 15.696], [2.518, 6.151, 18.291], [0.491, 6.119, 13.999], [9.311, 7.845, 15.799], [10.238, 0.824, 19.841]]}, "structure_after_r2SCAN": {"cell_angstrom": [10.5, 10.5, 29.0], "elements": "Si Si O O Si O O Si O Si Si Si O O O O Si Si O O O O Si O O O O O Si O Si O O O O O Si O Si O Si O O O O O O O O O Si O Si Si Si Si O Si O O O O O Si Si O O O O O O Si O O O O O O Hf O O O O O Hf O O Hf O Hf O O Hf O O O Hf Hf O Hf Hf O O Hf O O O O Hf Hf O Hf Hf Hf O O O O Hf O O O O O O O Hf O Hf Hf O O Hf O O O O Hf Hf Hf O Hf O O O Sn Ca O Sn Ca O O Sn O O O Sn O Sn O O Sn O O O O", "tags": "1001111011100101110100101010010110101001110001111110100011100001001110101122122121122222211111211212222112122221212111122211111121222121212111221111111111111111111111", "positions_angstrom": [[3.798, 6.226, 13.278], [10.06, 7.42, 6.207], [2.42, 7.739, 7.345], [3.648, 7.915, 9.635], [5.872, 1.599, 12.139], [0.568, 3.344, 9.403], [6.581, 5.047, 10.325], [6.4, 3.985, 6.753], [5.159, 9.879, 9.825], [3.022, 0.432, 11.799], [7.471, 0.917, 14.735], [7.18, 6.887, 5.901], [9.618, 8.591, 7.259], [3.582, 9.4, 11.792], [2.889, 2.609, 8.27], [0.701, 9.7, 10.044], [10.01, 3.071, 10.624], [7.865, 4.558, 9.461], [6.654, 5.325, 5.811], [10.136, 4.392, 11.597], [2.307, 5.9, 5.55], [6.117, 7.909, 5.17], [5.304, 4.432, 11.087], [0.992, 3.598, 6.744], [4.232, 4.08, 9.922], [8.722, 7.001, 5.341], [5.943, 7.564, 16.2], [6.251, 1.048, 8.317], [8.091, 9.01, 7.624], [4.676, 7.376, 14.039], [3.432, 8.661, 8.196], [2.509, 0.97, 10.35], [0.415, 8.716, 13.338], [0.709, 1.144, 8.191], [8.497, 3.171, 10.013], [4.889, 4.062, 7.323], [6.218, 7.354, 14.65], [2.571, 5.163, 8.024], [4.986, 8.916, 5.795], [0.354, 6.954, 11.314], [1.632, 0.207, 9.186], [4.272, 1.346, 12.24], [0.806, 8.001, 5.303], [0.138, 6.085, 6.968], [6.625, 2.439, 6.172], [5.822, 7.894, 11.352], [6.72, 1.02, 10.885], [9.187, 4.521, 15.643], [10.156, 1.724, 11.464], [9.004, 5.723, 9.649], [0.94, 7.213, 12.82], [2.778, 10.134, 8.188], [9.644, 5.881, 11.151], [1.266, 2.675, 8.078], [3.678, 4.028, 8.39], [6.469, 0.862, 6.693], [4.562, 5.43, 12.121], [4.57, 8.688, 10.726], [6.632, 0.615, 16.061], [7.447, 4.266, 7.953], [7.717, 10.283, 6.636], [4.834, 8.659, 7.401], [3.55, 8.438, 5.109], [6.549, 0.116, 9.568], [1.484, 5.181, 6.798], [7.299, 7.582, 7.386], [3.367, 5.306, 14.556], [7.724, 9.545, 9.137], [6.521, 0.859, 13.416], [5.354, 0.035, 5.768], [2.545, 7.044, 12.695], [2.321, 7.546, 5.731], [5.746, 4.031, 16.196], [5.043, 9.41, 17.93], [3.391, 4.134, 23.568], [5.836, 7.629, 23.616], [7.577, 2.462, 17.963], [6.156, 5.877, 21.804], [7.273, 0.629, 22.084], [2.295, 7.62, 19.967], [3.435, 5.874, 21.608], [2.338, 2.378, 17.912], [2.27, 4.123, 19.903], [8.69, 9.376, 21.607], [7.273, 4.128, 22.09], [8.644, 7.629, 23.564], [3.39, 0.63, 23.559], [2.024, 7.626, 22.085], [5.831, 0.624, 23.609], [1.052, 4.106, 18.22], [2.29, 0.665, 19.91], [4.826, 7.651, 19.734], [8.909, 9.372, 19.465], [6.8, 5.906, 14.193], [8.638, 0.631, 23.56], [7.551, 7.593, 19.937], [1.047, 7.67, 18.306], [9.938, 5.877, 23.193], [7.498, 5.834, 17.985], [2.025, 4.128, 22.09], [4.689, 9.375, 23.187], [6.155, 2.379, 21.801], [0.91, 9.378, 21.806], [6.178, 4.117, 18.25], [10.057, 4.148, 19.628], [5.835, 4.124, 23.619], [5.9, 3.228, 12.037], [8.683, 2.382, 21.607], [4.687, 5.875, 23.195], [2.021, 0.629, 22.088], [3.434, 2.385, 21.609], [8.874, 5.863, 19.45], [7.276, 7.626, 22.089], [3.688, 2.328, 19.493], [0.905, 5.876, 21.798], [10.327, 2.402, 17.803], [4.788, 4.111, 19.745], [10.06, 7.618, 19.695], [8.918, 2.382, 19.438], [8.642, 4.134, 23.565], [3.437, 9.374, 21.603], [0.904, 2.377, 21.798], [7.559, 0.646, 19.874], [8.702, 9.722, 11.744], [0.833, 0.406, 16.032], [-0.173, 5.908, 17.802], [1.046, 0.618, 18.1], [7.058, 8.528, 13.952], [9.937, 9.376, 23.194], [3.682, 5.888, 19.534], [0.586, 7.625, 23.615], [0.58, 0.629, 23.617], [4.686, 2.377, 23.194], [4.818, 0.622, 19.771], [0.585, 4.125, 23.616], [7.538, 4.131, 19.946], [3.394, 7.628, 23.558], [3.72, 9.41, 19.502], [9.935, 2.378, 23.192], [6.274, 7.635, 18.226], [5.058, 2.302, 17.986], [6.324, 0.608, 18.039], [6.16, 9.376, 21.796], [8.684, 5.879, 21.607], [8.965, 0.207, 14.739], [7.334, 4.301, 15.132], [10.143, 2.358, 15.452], [1.728, 0.495, 12.772], [10.296, 9.267, 15.503], [3.606, 6.991, 16.223], [7.551, 9.328, 18.022], [8.451, 6.446, 12.093], [-0.054, 6.051, 15.689], [10.239, 9.297, 17.753], [1.28, 4.237, 16.083], [7.966, 2.5, 14.64], [7.615, 8.189, 12.112], [1.272, 7.64, 16.135], [0.062, 10.298, 11.839], [4.955, 5.908, 17.948], [2.292, 9.366, 18.05], [3.12, 3.443, 15.365], [2.343, 5.954, 17.997], [0.426, 6.047, 13.788], [9.176, 7.641, 15.599], [10.082, 0.597, 19.562]]}, "run_times": ["melt and quench of 2 cells with the learned potential PET-MAD, 64 runs (166 atoms): 2,030 to 5,473 s each on 4 vCPUs (AMD EPYC, Intel Xeon).", "r²SCAN relaxation, 126 runs (166 atoms): 122 to 878 s each on 16 vCPUs (AMD EPYC, Intel Xeon).", "HSE06 single point, 4 runs (166 atoms): 543 to 712 s each on 16 vCPUs (AMD EPYC, Intel Xeon)."]}